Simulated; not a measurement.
{"formula": "Mg5Rh6In", "space_group": "Immm", "property": "optical response and colour of a metal", "method": {"name": "r²SCAN", "program": "dft", "known_error": "In our tests on 21 metals, its reflectance near 633 nm missed the measured one by 4 percentage points in the median, but by 19 to 28 in copper, TiN and AuAl₂, and in an earlier test by 38 in VN."}, "notes": ["The spectrum is that of independent particles, without local fields or spin–orbit coupling. The free electrons' damping isn't calculated, but taken as 0.1 eV. The transitions between bands are smeared by 0.1 eV, and their lifetimes, which would smooth peaks and dips, are left out.", "A reflectance is a flat surface's at normal incidence, and the colour is that of its mirror reflection in daylight. They and ε are means over polarisations. The film is free-standing and has that mean ε, and the sunlight is AM1.5G. The sphere is far smaller than the wavelength, and a value for a range is a mean over photon energy.", "The lowest plasmon is taken as the first energy at which ε₁ rises through zero with an ε₂ under 2, or under 5 if that zero is sharp. The strongest peak of energy loss can lie far higher. Over 8 eV ε₁ often grazes zero, so the plasmon can be many eV wide, and another zero could have counted. Its energy hasn't been tested against measurement."], "values": {"unscreened_plasma_energy_of_free_electrons_eV": 6.23, "polarisation_of_plasmon_and_onset": "none, as they are those of the mean ε", "lowest_plasmon_eV": 15.2, "interband_onset_eV": null, "reflectance_percent": {"450 nm": 51, "550 nm": 53, "633 nm": 55, "650 nm": 55}, "permittivity_at_633_nm": {"ε1": -4.6, "ε2": 13}, "interband_ε2": {"0.5 eV": 34, "0.75 eV": 19, "1 eV": 12, "1.25 eV": 9.7, "1.5 eV": 11, "2 eV": 13, "3 eV": 9.2, "5 eV": 7.0}, "plasmonic_quality_−ε1/ε2_at_633_nm": 0.34, "colour_CIELAB": {"L*": 78, "a*": 1, "b*": 2, "C*": 2}, "sunlight_absorbed_by_an_opaque_piece_percent": 34, "daylight_through_a_10_nm_film_percent": 33, "width_of_hyperbolic_range_eV": 0.0, "absorption_of_a_small_sphere_in_water_um2_per_um3": {"400 to 700 nm": 23, "700 to 1350 nm": 7.0}, "mean_interband_ε2_from_800_to_2500_nm": 15}, "structure": {"cell": {"a": 4.399, "b": 6.222, "c": 13.195}, "sites": [["Mg", "2a", 0, 0, 0], ["Mg", "4i", 0, 0, 0.3331], ["Mg", "4j", 0.5, 0, 0.1673], ["Rh", "4h", 0, 0.254, 0.5], ["Rh", "8l", 0, 0.248, 0.1676], ["In", "2d", 0.5, 0, 0.5]], "relaxed_in": "r²SCAN", "starting_structure": "a calculated one from the Alexandria database"}, "ground_state": {"method": "r²SCAN", "program": "dft", "energy_above_hull_meV_per_atom": 0, "magnetic_order": "none"}, "notes_on_the_results": {"notes": ["The free electrons' plasma energy is 6.23 eV (6.2 along a, 6.2 along b and 6.3 along c). The mean ε₁ first rises through zero at 4.39 eV, but with an ε₂ of 4.9 that is too damped to count as a plasmon. With such a loss a zero counts only if its width is under a fifth of its energy, and this one's width is 2.16 eV. The lowest zero that is sharp, or has little loss, is the plasmon at 15.20 eV.", "Up to 8 eV, the mean ε₂ of the transitions between bands has local peaks of 13 at 1.9 eV and 7.0 at 5.0 eV. It is already over 1 at 0.3 eV, the lowest energy that is looked at, so no onset is given. A clear window, in which it stays under 1 just above the plasmon, is looked for only where the plasmon lies under 5 eV.", "Between 0.5 and 5 eV, a small sphere of it in water absorbs with its most prominent peak at 4.16 eV, where its cross-section for each volume is 66 μm² per μm³ and ε is −0.77 + 5.1i. The sphere's plasmon needs ε₁ near −3.5 and a small ε₂.", "From 6.61 eV to 6.82 eV, ε₁ is negative for one polarisation and positive for another. But to count as hyperbolic it has to be larger in size than ε₂ in both, and no such range is 0.05 eV wide. Within that stretch it comes nearest at 6.75 eV, where ε is 0.11 + 2.9i along a, −0.11 + 2.7i along b and 0.11 + 3.0i along c."]}, "run_times": {"this_property": ["r²SCAN single point with independent-particle optics (12 atoms, 320 k-points, 160-point k-mesh for the optics, 171 bands, k·p interpolation between the k-points): 2.8 min on 4 vCPUs (AMD EPYC)."]}}